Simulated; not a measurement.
{"formula": "YNiZn", "space_group": "Pnma", "property": "relaxed structure and formation energy", "method": {"name": "r²SCAN", "program": "dft", "known_error": "On alloys and other crystals with few anions or none in our tests, it missed measured formation enthalpies by 0.05 eV per atom and volumes by 1.5% on average. Its competing phases and elements may have used any of our builds. Put on one zero, their energies agreed within 0.13 meV per atom in nine of ten, but about one magnetic run in fifty ended in another state."}, "notes": ["A learned potential took the relaxation's first steps, and DFT finished it. No distortion of lower symmetry was looked for, except any that an order of spins or orbitals brings, so the crystal may be unstable against one.", "The hull is built from a list of measured and predicted phases of these elements, in the same method. Most of those were relaxed by a learned potential and then loosely by DFT, which in a few left the potential's cell as it was.", "In our tests the cohesive energies of 22 transition metals missed by 0.4 eV per atom on average, and a compound carries its elements' errors in proportion.", "The states at the Fermi level are averaged over about 0.1 eV.", "The formation energy is relative to hcp Y (ferromagnetic in r²SCAN, unlike the real metal; the moments lower that metal by about 40 meV per Y atom), ferromagnetic fcc Ni and hcp Zn."], "structure": {"cell": {"a": 6.739, "b": 3.978, "c": 7.853}, "sites": [["Y", "4c", 0.0405, 0.25, 0.1854], ["Ni", "4c", 0.2627, 0.25, 0.8786], ["Zn", "4c", 0.1392, 0.25, 0.5608]], "relaxed_in": "r²SCAN", "before_relaxation": {"source": "a calculated one from the Open Quantum Materials Database", "space_group": "Pnma", "cell": {"a": 6.753, "b": 4.042, "c": 7.863}, "sites": [["Y", "4c", 0.0372, 0.25, 0.1857], ["Ni", "4c", 0.2635, 0.25, 0.8796], ["Zn", "4c", 0.1441, 0.25, 0.5621]]}}, "values": {"formation_energy_eV_per_atom": -0.434, "energy_above_hull_meV_per_atom": 0, "cohesive_energy_eV_per_atom": 3.85, "band_gap_eV": 0.0, "states_at_fermi_level_per_eV_per_atom": 0.54, "unenhanced_sommerfeld_coefficient_mJ_per_K2_per_mol_of_atoms": 1.27, "density_g_per_cm3": 6.72, "volume_Å3_per_atom": 17.55, "magnetic_order": "none", "dimensions_of_bonding": 3, "is_polar": false, "nearest_neighbours_Å": {"Ni–Zn": 2.54, "Y–Ni": 2.83}, "neighbours": {"Y": "5 Ni (2 at 2.83, 1 at 2.84 and 2 at 2.90 Å), 6 Zn at 3.02 to 3.32 Å and 4 Y (2 at 3.52 and 2 at 3.57 Å)", "Ni": "4 Zn (2 at 2.54, 1 at 2.58 and 1 at 2.63 Å) and 5 Y (2 at 2.83, 1 at 2.84 and 2 at 2.90 Å)", "Zn": "4 Ni (2 at 2.54, 1 at 2.58 and 1 at 2.63 Å), 2 Zn at 2.90 Å and 6 Y at 3.02 to 3.32 Å [distorted cuboctahedron]"}, "shortest_distances_of_other_pairs_Å": {"Ni–Ni": 3.93}, "lowest_mixture_of_other_formulas": [{"formula": "Y3Ni6Zn2", "space_group": "Im-3m", "share_of_atoms": 0.367, "formation_energy_eV_per_atom": -0.42, "structure_is_from": "Alexandria"}, {"formula": "Y2Ni2Zn", "space_group": "Immm", "share_of_atoms": 0.333, "formation_energy_eV_per_atom": -0.426, "structure_is_by_analogy": true}, {"formula": "YZn2", "space_group": "Imma", "share_of_atoms": 0.3, "formation_energy_eV_per_atom": -0.453, "structure_is_by_analogy": true}], "energy_above_that_mixture_meV_per_atom": -3}, "notes_on_the_results": {"notes": ["Another structure of this formula, one built by analogy with a form of TbNiZn, in space group P-62m, lies 12 meV per atom above the crystal.", "The relaxed crystal is itself among the listed phases, one built by analogy with a form of YPdZn.", "No lower state came from starting with parallel or opposed spins."]}, "run_times": {"relaxation_and_ground_state": ["The learned potential PET-OMat, first guess at the structure, which DFT may not use (12 atoms): 16 s on 4 vCPUs (Intel Xeon).", "r²SCAN single point, 10 runs (12 atoms): from 10 s (168 k-points, light settings) to 36 s (168 k-points, spin-polarised, light settings) on 4 vCPUs (AMD EPYC), summing to 3.5 min.", "r²SCAN single point, 3 runs (spin-polarised, light settings): from 11 s (12 atoms, 168 k-points) to 33 s (24 atoms, 96 k-points) on 16 vCPUs (AMD EPYC), summing to 60 s.", "r²SCAN relaxation, 2 runs (12 atoms): 11 s (200 k-points, 5 steps) and 16 s (420 k-points, 4 steps) on 16 vCPUs (AMD EPYC).", "r²SCAN single point with band energies (12 atoms, 224 k-points, bands at 198 k-points): 13 s on 16 vCPUs (AMD EPYC).", "Together these used 42 vCPU-minutes."]}}